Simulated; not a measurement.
{"fragment": "MoCl5", "formula": "MoCl5", "face": "Mo₃Si(110)", "about": "Part of a network of reactions for the thermal atomic layer deposition of Mo3Si on itself. The slab was cut from the crystal at rev-vdW-DF2's lattice (a = 4.891 Å), and is 6.7 Å thick, with its lowest 44% of atoms held and Si outermost. In rev-vdW-DF2 it had the lowest surface energy of 15 endings of 5 low-index faces that aren't polar, each in its smallest cell, at chemical potentials midway between those of the film's equilibria with its two neighbouring solids. In rev-vdW-DF2's tests of this slab with Cl, CO and an adatom, a finer k-mesh than the energies' moved an energy of adsorption by up to 0.008 eV (0.5%), a wider cell (where the site was the same) by 0.005 eV (0.3%), and more held layers by 0.05 eV (3.1%), where the percentages are of those energies' mean size.", "method": "Plane-wave PAW DFT. rev-vdW-DF2 made the structures and vibrations, from starts that learned potentials proposed, and r²SCAN+rVV10, optB88-vdW and RPBE are single points on those structures. optB88-vdW is close kin to rev-vdW-DF2, so their agreement shows little, and RPBE has no dispersion, so it binds large fragments too weakly. A star marks what is adsorbed. Each fragment is alone in its cell on a clean face, where a film that grows is crowded and rough. Energies are electronic, with no zero-point energy unless they say so. The slab is Mo48Si24, with its lowest 32 atoms held, in a cell of 1.35 nm² by 25 Å, with a dipole correction. Its k-mesh is 2×2 shifted for structures and 3×3 shifted for energies, which are extrapolated from a Gaussian smearing of 0.2 eV. Each energy had a search for lower electronic states. rev-vdW-DF2's also tested for a magnet, and the other methods have spin only where it found one. Free molecules and solids were relaxed in rev-vdW-DF2 too, in cells and meshes of their own, and each method has one cutoff for them and the slab. Atoms count as bonded within 1.22 times the sum of their covalent radii plus 0.1 Å, and hollows of different stacking aren't told apart. Wavenumbers are with the slab held still, so by the reduced mass the stretch of a bond to one of its atoms is too low, by up to about half where that atom is much the lighter.", "search": "The learned potential PET-MAD relaxed 112 starts, which were made by bringing the free molecule down onto the face, and as that could put its centre on the slab, 72 more that were docked. It then tried 96 changes to the lowest. Another learned potential relaxed 144 more starts. DFT relaxed 4 of the proposed structures.", "known_errors": ["Against 9 binding energies of H, O and small molecules on Ru, Rh and Ir, derived from measurements, the mean absolute error was 0.33 eV (29% of the mean size) in rev-vdW-DF2, 0.49 (43%) in r²SCAN+rVV10, 0.33 (29%) in optB88-vdW and 0.29 (25%) in RPBE. In rev-vdW-DF2, all of them were too strong. RPBE's error is mostly that of NH₃ and two alkanes, which it binds too weakly or not at all. In rev-vdW-DF2, 7 differences between them of over 0.2 eV (0.61 on average) were 25% off, and 100% had the right sign. So rev-vdW-DF2 missed our pass mark (0.2 eV and 25%, with differences under 50% off and 85% right in sign). Trends between faces are barely tested. No measured case had a halogen, a precursor or a large ligand, or was on Mo or a compound.", "In all 26 whole reactions that were checked against tabulated enthalpies (of metal halides, carbonyls and RuO₄), all four methods put the way from the gaseous precursor to the film too far uphill, by a mean 1.6 to 1.9 eV a molecule (47% to 57% of the mean size). Their spread doesn't show this error, and how it's shared among the steps is unknown.", "A random 75 early fragments were searched again, about three times as hard and from another seed. In rev-vdW-DF2 that found a state over 0.1 eV lower (3% of a mean formation energy) in 6 of them, by at most 0.8 eV. The larger ones among them had had about 50 to 65 starts on PET-MAD, where later ones have 112."], "first_starts_that_became_something_else_on_PET-MAD": {"MoCl4* + Cl*": 12, "MoCl3* + 2 Cl*": 2}, "adsorption_energy_eV": {"reaction": "MoCl5(g) → MoCl5*", "unpaired_electrons_in_the_gas": 1, "rev-vdW-DF2": -3.71, "r²SCAN+rVV10": -3.9, "optB88-vdW": -3.64, "RPBE": -2.01, "range": "1.89 eV, 57% of their mean size (0.26 eV without RPBE)", "signs": "agree"}, "formation_energy_eV": {"reaction": "Mo(solid) + 5 HCl(g) → MoCl5* + 2.5 H2(g)", "rev-vdW-DF2": -4.38, "r²SCAN+rVV10": -4.67, "optB88-vdW": -4.66, "RPBE": -2.5, "range": "2.17 eV, 54% of their mean size (0.29 eV without RPBE)", "signs": "agree"}, "desorption": {"about": "Whole, by detailed balance with an ideal gas, assuming that every collision sticks with no barrier, on 15 sites a nm². It may react sooner. The adsorbate's atoms vibrate harmonically on a rigid slab, with imaginary modes and those under 50 cm⁻¹ raised to that, which understates the entropy of what is loosely bound.", "°C": [200, 300, 400], "rev-vdW-DF2_zero_point_change_on_adsorbing_eV": 0.03, "free_energy_of_adsorption_at_10_Pa_eV": {"rev-vdW-DF2": [-2.24, -1.95, -1.66], "r²SCAN+rVV10": [-2.43, -2.13, -1.84], "optB88-vdW": [-2.17, -1.87, -1.58], "RPBE": [-0.54, -0.25, 0.04]}, "log10_rate_constant_per_s": {"rev-vdW-DF2": [-20.2, -13.5, -8.8], "r²SCAN+rVV10": [-22.1, -15.1, -10.2], "optB88-vdW": [-19.4, -12.8, -8.3], "RPBE": [-2.1, 1.5, 3.9], "range": [20.0, 16.6, 14.1], "range_without_RPBE": [2.7, 2.3, 1.9]}}, "in_rev-vdW-DF2": {"bonded": "Mo to 2 Mo and 2 Si; Cl to 1 Mo (×2); Cl to 1 Si (×2)", "bonds_to_the_slab_Å": {"Mo1–Si(s)": [2.77, 2.77], "Mo1–Mo(s)": [2.8, 2.8], "Cl2–Mo(s)": [2.54], "Cl3–Si(s)": [2.24], "Cl5–Si(s)": [2.24], "Cl6–Mo(s)": [2.54]}, "own_bonds_Å": {"Mo1–Cl2": 2.41, "Mo1–Cl3": 2.52, "Mo1–Cl4": 2.37, "Mo1–Cl5": 2.52, "Mo1–Cl6": 2.4}, "bader_charge_e": -1.54, "bader_charges_e": {"Mo1": 1.24, "Cl2": -0.51, "Cl3": -0.62, "Cl4": -0.51, "Cl5": -0.62, "Cl6": -0.51}, "work_function_eV": {"clean": 4.7, "with_it": 5.61}, "d_band_centre_of_the_bonded_atoms_when_clean_eV": -0.28, "moment_of_the_cell_μB": 0.68, "largest_move_of_a_slab_atom_Å": 0.17, "wavenumbers_cm-1": "43 65 69 96 114 122 137 141 143 192 196 207 213 263 267 286 309 333", "poses_and_their_eV_above_it_on_the_structures_mesh": [["Mo to 2 Mo and 2 Si; Cl to 1 Mo (×2); Cl to 1 Si (×2)", 0.0], ["Mo to 2 Mo and 2 Si; Cl to 1 Si (×2); Cl to 1 Mo (×2)", 0.01], ["Mo to 2 Mo and 2 Si; Cl to 1 Mo (×2); Cl to 1 Mo and 1 Si; Cl to 1 Si", 0.07], ["Mo to 3 Mo and 1 Si; Cl to 1 Si; Cl to 1 Mo (×3)", 0.08]], "structure_Å": "Mo1 0.00 0.00 1.88; Cl2 0.40 -2.37 1.96; Cl3 -2.42 -0.57 2.24; Cl4 0.00 0.00 4.25; Cl5 2.42 0.57 2.24; Cl6 -0.40 2.37 1.96; Mo(s) 0.39 -1.52 -0.44; Mo(s) -0.38 1.52 -0.44; Si(s) -1.99 -0.62 0.05; Si(s) 1.99 0.62 0.05"}, "run_times": ["a search for a fragment's poses with the learned potential PET-MAD (78 atoms): 893 s on 16 vCPUs (AMD EPYC).", "relaxations with a learned potential, and not DFT (78 atoms): 10 s on one shared H100.", "rev-vdW-DF2 relaxation of a slab, 5 runs (72 to 78 atoms): 31 to 245 s each on 16 vCPUs (AMD EPYC).", "rev-vdW-DF2 single point on a slab, with a search for lower electronic states, 4 runs (72 to 78 atoms): 15 to 451 s each on 16 vCPUs (AMD EPYC).", "r²SCAN+rVV10 single point on a slab, with a search for lower electronic states, 2 runs (72 to 78 atoms): 108 to 314 s each on 16 vCPUs (AMD EPYC).", "optB88-vdW single point on a slab, with a search for lower electronic states, 2 runs (72 to 78 atoms): 43 to 294 s each on 16 vCPUs (AMD EPYC).", "RPBE single point on a slab, with a search for lower electronic states, 2 runs (72 to 78 atoms): 35 to 252 s each on 16 vCPUs (AMD EPYC).", "rev-vdW-DF2 force constants of an adsorbate by finite differences in the DFT code (78 atoms): 1,274 s on 16 vCPUs (AMD EPYC)."]}